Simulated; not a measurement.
{"material": "amorphous Be₀.₆Hf₀.₄O₁.₄ on GaN", "family": "amorphous insulators on GaN and silicon carbide", "design": {"channel": "GaN", "host": "Be", "guest": "Hf", "share": 0.4, "nitrogen": 0}, "what": "one cell of amorphous Be₀.₆Hf₀.₄O₁.₄", "formula": "Be30Hf20O70", "method": "Quenched from the melt with the learned potential PET-MAD, which also gave the vibrations, and relaxed with its cell in r²SCAN (our DFT code). The gap with vibrations is from one snapshot, so its difference from the gap at rest is noisy. A gap is at Γ. It passes over one filled level for every 20 anions, and up to as many empty ones that are spread over fewer than ten atoms. The optical permittivity is from r²SCAN in VASP.", "check_against_measurements": {"summary": "Barriers for holes were compared with 18 photoemission values from three groups, mostly of simple oxides on GaN. A change of insulator within one group's values was 0.63 eV off, against 1.03 eV for predicting no change, but among the metal oxides alone it was hardly better than predicting no change. Barriers for electrons failed the same check (1.6 eV off, no better than no change), and oxynitrides, the interface's own dipole and the other properties are unchecked.", "properties": {"barrier for holes": {"bar": "missed, with an error in a change of 0.63 eV, where 0.5 was allowed and predicting no change gives 1.03", "least_change_taken_as_resolved": "0.65 eV"}}, "failed": {"barrier for electrons": "an error in a change of 1.63 eV, against a bar of 0.50 and 1.60 for predicting no change"}}, "known_limit": "Against 12 measured cases on GaN and SiC, ten of this method's conduction edges were within about 0.8 eV, as often high as low. MgO's was about 3 eV too low, and that of an oxide of Al and Ti 1.5 eV too high. So a change in the barrier for electrons between insulators was no better than predicting none.", "caveats": ["By our own rule, a cell is partly crystallised if its cations' strongest Bragg peak is over half a perfect crystal's. Glassy ones have 0.15 to 0.4 of it, and some lie between.", "The hybrid's gaps of these glasses can miss those of real films by about 2 eV either way. Silica's is 9.9 eV against a measured 8.9 (Afanas'ev and Stesmans, 2000), and MgO's barriers on GaN are 2.3 eV for holes and 0.1 for electrons, against a measured 1.2 and 2.8 (Supardan and colleagues, 2019)."], "quench_ps": 15.0, "partly_crystallised": false, "density_g_cm3": 6.509, "optical_permittivity_zz": 3.538, "gap_ev": {"r2scan": 4.758, "hse06": 5.925, "dielectric_dependent_pbe0": 7.018, "dielectric_dependent_pbe0_with_vibrations": 6.717}, "cations": {"Be": {"anions_around": 3.767, "median_bond_angstrom": 1.622}, "Hf": {"anions_around": 6.55, "median_bond_angstrom": 2.094}}, "largest_force_left_ev_angstrom": 0.048, "structure_from_learned_potential": {"lattice_angstrom": [[10.817, 0.0, 0.0], [0.0, 10.817, 0.0], [0.0, 0.0, 10.817]], "sites_fractional": [["O", 0.376, 0.6613, 0.842], ["O", 0.7275, 0.0017, 0.3089], ["O", 0.3377, 0.3419, 0.4619], ["O", 0.7747, 0.9694, 0.0351], ["Be", 0.1733, 0.1892, 0.7545], ["O", 0.3457, 0.9016, 0.7676], ["Be", 0.8564, 0.2192, 0.0159], ["O", 0.7704, 0.3331, 0.353], ["Be", 0.6844, 0.6593, 0.3248], ["O", 0.3847, 0.4068, 0.8623], ["O", 0.4905, 0.5195, 0.4712], ["O", 0.9582, 0.6023, 0.9915], ["Be", 0.6449, 0.8127, 0.5527], ["O", 0.9205, 0.3482, 0.0013], ["Be", 0.6714, 0.8656, 0.2837], ["O", 0.2878, 0.8795, 0.2691], ["Be", 0.2558, 0.6335, 0.0933], ["Be", 0.0891, 0.5739, 0.2932], ["Be", 0.2613, 0.0202, 0.3081], ["Be", 0.389, 0.4473, 0.5507], ["Hf", 0.5089, 0.7951, 0.7965], ["Hf", 0.706, 0.3837, 0.1781], ["Hf", 0.7882, 0.5954, 0.9049], ["Be", 0.9818, 0.3398, 0.8608], ["O", 0.2495, 0.771, 0.0339], ["Be", 0.4647, 0.2724, 0.1294], ["Hf", 0.869, 0.0349, 0.1946], ["O", 0.9677, 0.8218, 0.0833], ["Be", 0.5363, 0.6524, 0.5094], ["O", 0.8992, 0.1253, 0.5094], ["O", 0.6333, 0.7271, 0.4336], ["Be", 0.0112, 0.5433, 0.4753], ["O", 0.518, 0.1303, 0.1192], ["O", 0.6604, 0.4549, 0.8744], ["Hf", 0.4495, 0.5197, 0.2579], ["O", 0.9772, 0.6598, 0.3603], ["Hf", 0.9299, 0.736, 0.6884], ["Be", 0.2407, 0.3876, 0.1061], ["O", 0.9996, 0.9298, 0.2853], ["O", 0.4978, 0.3521, 0.6417], ["O", 0.8872, 0.0309, 0.7601], ["O", 0.1325, 0.9569, 0.9657], ["Hf", 0.9041, 0.6566, 0.1695], ["Be", 0.4229, 0.8242, 0.2745], ["O", 0.4014, 0.6901, 0.3197], ["O", 0.8756, 0.3175, 0.75], ["O", 0.1478, 0.5111, 0.4127], ["O", 0.0826, 0.4337, 0.8393], ["O", 0.2891, 0.1451, 0.8573], ["O", 0.6091, 0.9555, 0.5519], ["O", 0.6124, 0.6814, 0.9081], ["Be", 0.2269, 0.3908, 0.3727], ["Hf", 0.934, 0.2769, 0.421], ["O", 0.7745, 0.1862, 0.8943], ["O", 0.7229, 0.3967, 0.601], ["O", 0.9612, 0.1812, 0.2619], ["O", 0.6414, 0.5242, 0.2991], ["O", 0.9913, 0.4875, 0.2116], ["O", 0.764, 0.5442, 0.0946], ["Hf", 0.7865, 0.0139, 0.6024], ["Hf", 0.5498, 0.0942, 0.3026], ["Be", 0.0815, 0.5518, 0.9354], ["Hf", 0.2438, 0.4917, 0.777], ["O", 0.1833, 0.0726, 0.1806], ["Hf", 0.2179, 0.8024, 0.8589], ["O", 0.2905, 0.5416, 0.6081], ["Be", 0.0869, 0.953, 0.6479], ["O", 0.4095, 0.1198, 0.637], ["O", 0.0165, 0.8874, 0.5352], ["O", 0.1784, 0.0665, 0.6624], ["O", 0.6686, 0.1347, 0.6779], ["O", 0.4101, 0.6053, 0.0981], ["O", 0.2027, 0.7416, 0.4561], ["O", 0.9474, 0.4278, 0.5282], ["Hf", 0.6069, 0.3604, 0.4636], ["O", 0.5468, 0.7278, 0.6334], ["Be", 0.3963, 0.262, 0.6803], ["Be", 0.8971, 0.1745, 0.7971], ["Be", 0.0454, 0.9657, 0.4161], ["Hf", 0.1387, 0.876, 0.1468], ["O", 0.7552, 0.206, 0.1256], ["O", 0.1975, 0.5143, 0.0273], ["O", 0.134, 0.2698, 0.3789], ["Be", 0.1978, 0.6102, 0.5182], ["Hf", 0.6299, 0.0852, 0.9728], ["O", 0.1684, 0.6775, 0.2177], ["Be", 0.1049, 0.203, 0.2437], ["O", 0.5747, 0.948, 0.8702], ["Be", 0.259, 0.7358, 0.3285], ["O", 0.0598, 0.8646, 0.7627], ["O", 0.5378, 0.3039, 0.2762], ["O", 0.964, 0.1005, 0.0332], ["Be", 0.5542, 0.0892, 0.5878], ["Hf", 0.4952, 0.5343, 0.9469], ["O", 0.5368, 0.407, 0.0884], ["Be", 0.8612, 0.4325, 0.6493], ["O", 0.7881, 0.8214, 0.6078], ["O", 0.1661, 0.0355, 0.4196], ["Hf", 0.2623, 0.1707, 0.5022], ["O", 0.1188, 0.2965, 0.1234], ["O", 0.0469, 0.6435, 0.5767], ["Hf", 0.1609, 0.1489, 0.0024], ["O", 0.5341, 0.9036, 0.262], ["Be", 0.0087, 0.3908, 0.1069], ["O", 0.3732, 0.0975, 0.3617], ["O", 0.7514, 0.7506, 0.2367], ["O", 0.1347, 0.6454, 0.8226], ["Be", 0.3219, 0.0446, 0.738], ["O", 0.249, 0.2939, 0.6806], ["Be", 0.3907, 0.2596, 0.9142], ["Be", 0.0586, 0.75, 0.4673], ["O", 0.8567, 0.5666, 0.7306], ["O", 0.2927, 0.4256, 0.2412], ["O", 0.8469, 0.7762, 0.857], ["Hf", 0.6682, 0.3034, 0.7631], ["O", 0.3335, 0.2723, 0.0519], ["O", 0.53, 0.2206, 0.8784], ["O", 0.0528, 0.1994, 0.8422], ["O", 0.5846, 0.1763, 0.4683], ["Hf", 0.9285, 0.932, 0.9251]]}, "structure_after_r2scan": {"lattice_angstrom": [[10.753, 0.248, -0.137], [0.248, 10.654, -0.201], [-0.137, -0.201, 11.057]], "sites_fractional": [["O", 0.3831, 0.6721, 0.8543], ["O", 0.7192, 0.0129, 0.2788], ["O", 0.3365, 0.3411, 0.467], ["O", 0.7727, 0.9766, 0.0213], ["Be", 0.1618, 0.1842, 0.7519], ["O", 0.3451, 0.9009, 0.7812], ["Be", 0.8553, 0.2244, 0.01], ["O", 0.7679, 0.3369, 0.3509], ["Be", 0.6815, 0.6623, 0.3276], ["O", 0.3705, 0.4137, 0.8597], ["O", 0.4947, 0.5121, 0.4785], ["O", 0.9603, 0.6084, 0.0015], ["Be", 0.6637, 0.7992, 0.5605], ["O", 0.9131, 0.3563, 0.9968], ["Be", 0.6687, 0.8781, 0.2634], ["O", 0.2811, 0.8827, 0.2799], ["Be", 0.2477, 0.6306, 0.1033], ["Be", 0.0877, 0.5793, 0.2992], ["Be", 0.2517, 0.0281, 0.316], ["Be", 0.3943, 0.4418, 0.556], ["Hf", 0.5138, 0.7968, 0.8017], ["Hf", 0.7058, 0.3901, 0.1744], ["Hf", 0.7878, 0.5922, 0.9133], ["Be", 0.9776, 0.3382, 0.8634], ["O", 0.2374, 0.7624, 0.04], ["Be", 0.4643, 0.276, 0.1153], ["Hf", 0.871, 0.0387, 0.1845], ["O", 0.9586, 0.842, 0.0935], ["Be", 0.5515, 0.6396, 0.524], ["O", 0.91, 0.1145, 0.4882], ["O", 0.6511, 0.7, 0.4534], ["Be", 0.0129, 0.5461, 0.475], ["O", 0.5177, 0.1317, 0.106], ["O", 0.6558, 0.4558, 0.8699], ["Hf", 0.4428, 0.52, 0.2667], ["O", 0.974, 0.6673, 0.3665], ["Hf", 0.9417, 0.7153, 0.708], ["Be", 0.2361, 0.3877, 0.1099], ["O", 0.9992, 0.9425, 0.2919], ["O", 0.505, 0.339, 0.6427], ["O", 0.8936, 0.027, 0.7561], ["O", 0.1342, 0.9548, 0.9685], ["Hf", 0.9045, 0.6656, 0.1751], ["Be", 0.4179, 0.8255, 0.2872], ["O", 0.3975, 0.6928, 0.3327], ["O", 0.8806, 0.3117, 0.7432], ["O", 0.1502, 0.515, 0.4137], ["O", 0.078, 0.4284, 0.8521], ["O", 0.2833, 0.1542, 0.8497], ["O", 0.6348, 0.9439, 0.5372], ["O", 0.6129, 0.6842, 0.9217], ["Be", 0.2278, 0.3889, 0.3724], ["Hf", 0.9374, 0.2771, 0.4158], ["O", 0.7744, 0.191, 0.8858], ["O", 0.7285, 0.3949, 0.595], ["O", 0.9566, 0.1924, 0.2519], ["O", 0.6307, 0.535, 0.2835], ["O", 0.9891, 0.4932, 0.2142], ["O", 0.7645, 0.5489, 0.0959], ["Hf", 0.8094, 0.9988, 0.5923], ["Hf", 0.536, 0.0994, 0.29], ["Be", 0.0853, 0.5503, 0.9421], ["Hf", 0.2248, 0.4654, 0.7566], ["O", 0.1799, 0.0761, 0.1818], ["Hf", 0.2234, 0.7939, 0.8653], ["O", 0.2933, 0.5424, 0.6119], ["Be", 0.0886, 0.9463, 0.6513], ["O", 0.4159, 0.1054, 0.6359], ["O", 0.0076, 0.9012, 0.5357], ["O", 0.1801, 0.0567, 0.6661], ["O", 0.6813, 0.1335, 0.6613], ["O", 0.405, 0.5977, 0.1059], ["O", 0.1977, 0.7488, 0.4645], ["O", 0.9505, 0.4315, 0.5272], ["Hf", 0.6094, 0.3493, 0.4602], ["O", 0.5575, 0.7271, 0.6424], ["Be", 0.4649, 0.2215, 0.7089], ["Be", 0.9009, 0.1703, 0.795], ["Be", 0.03, 0.995, 0.426], ["Hf", 0.1362, 0.8811, 0.1526], ["O", 0.7538, 0.2121, 0.112], ["O", 0.1885, 0.5124, 0.0419], ["O", 0.1312, 0.276, 0.3723], ["Be", 0.2004, 0.6151, 0.5208], ["Hf", 0.6324, 0.0954, 0.9625], ["O", 0.1622, 0.6829, 0.2266], ["Be", 0.102, 0.2097, 0.2382], ["O", 0.5832, 0.9546, 0.8588], ["Be", 0.2523, 0.7444, 0.3398], ["O", 0.0671, 0.8574, 0.7613], ["O", 0.5344, 0.3104, 0.2744], ["O", 0.962, 0.1052, 0.0292], ["Be", 0.5725, 0.0764, 0.5718], ["Hf", 0.4898, 0.5378, 0.9498], ["O", 0.5426, 0.3935, 0.0742], ["Be", 0.8662, 0.4297, 0.6457], ["O", 0.8046, 0.8071, 0.6203], ["O", 0.1619, 0.0475, 0.4272], ["Hf", 0.2641, 0.1766, 0.5135], ["O", 0.1151, 0.2979, 0.1195], ["O", 0.0516, 0.6446, 0.5785], ["Hf", 0.1609, 0.1478, 0.0002], ["O", 0.5268, 0.902, 0.2637], ["Be", 0.0064, 0.4012, 0.1018], ["O", 0.3671, 0.1028, 0.3591], ["O", 0.7456, 0.7543, 0.2447], ["O", 0.1318, 0.6368, 0.8245], ["Be", 0.3187, 0.0386, 0.7357], ["O", 0.2007, 0.2941, 0.667], ["Be", 0.3772, 0.266, 0.9048], ["Be", 0.0509, 0.761, 0.4722], ["O", 0.86, 0.5542, 0.7416], ["O", 0.2908, 0.4203, 0.2442], ["O", 0.8519, 0.7723, 0.866], ["Hf", 0.6805, 0.3088, 0.7512], ["O", 0.3312, 0.275, 0.0439], ["O", 0.5182, 0.2191, 0.8457], ["O", 0.0479, 0.1927, 0.8456], ["O", 0.5845, 0.1658, 0.4576], ["Hf", 0.9297, 0.9336, 0.922]]}, "run_times": ["r²SCAN and HSE06 on the channel's crystal in our DFT code (4 atoms): 11 s on 16 vCPUs (Intel Xeon).", "melt, quench and vibrations of the glass with PET-MAD, 6 runs (120 atoms): 1,316 to 4,186 s each on 4 vCPUs (AMD EPYC, Intel Xeon).", "r²SCAN relaxation of the glass in our DFT code, 6 runs (120 atoms): 196 to 1,055 s each on 16 vCPUs (AMD EPYC, Intel Xeon).", "levels of the glass in our DFT code, once with HSE06 and twice with dielectric-dependent PBE0, 6 runs (120 atoms): 458 to 954 s each on 16 vCPUs (AMD EPYC, Intel Xeon).", "melt and quench of the insulator on the channel with PET-MAD, 10 runs (304 atoms): 1,325 to 2,072 s each on 16 vCPUs (AMD EPYC, Intel Xeon).", "r²SCAN relaxation of the stack in our DFT code, 10 runs (394 atoms): 424 to 914 s each on 16 vCPUs (AMD EPYC, Intel Xeon)."]}